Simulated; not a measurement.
{"formula": "Y5In2Bi2", "space_group": "Cmce", "property": "dilute substitutional solute", "of": {"solute": "Ir"}, "method": {"name": "r²SCAN+rVV10 supercell, relaxed in a fixed cell and corrected for its strain", "program": "dft", "known_error": "In pure non-magnetic metals, plain r²SCAN missed 22 measured heats of solution by 0.13 eV on average and up to 0.5, 32 changes of volume by 0.6 Å³ and up to 3.8, with transition metals' the worst, and 18 bindings with a vacancy by 0.07 eV and up to 0.2, and all three heats at saturation were 0.3 to 0.7 eV too high; no compound was checked; no magnet was checked in this functional."}, "notes": ["One atom of Ir took the place of one of In or Bi or Y in a ferromagnetic supercell of 54 atoms that repeats every 11.6 Å, and the atoms were relaxed in the fixed cell. Each of four unlike sites was calculated.", "An element's sites are numbered in the order in which the structure lists them.", "The values leave out spin–orbit coupling."], "caution": "Some of these results are doubtful; see the notes after them.", "values": {"replaces": "In", "heat_of_solution_from_its_element_eV": -1.88, "chemical_potential_of_the_replaced_atom_for_that_heat_from_its_element_eV": -1.31, "heat_of_solution_at_saturation_eV": -0.12, "change_of_volume_Å3_per_solute_atom": -11.1}, "structure": {"cell": {"a": 15.693, "b": 8.171, "c": 8.174}, "sites": [["Y", "4a", 0, 0, 0], ["Y", "16g", 0.1327, 0.1689, 0.333], ["In", "8f", 0, 0.1289, 0.6284], ["Bi", "8d", 0.2053, 0, 0]], "relaxed_in": "r²SCAN+rVV10", "starting_structure": "a calculated one from the Alexandria database"}, "ground_state": {"method": "r²SCAN+rVV10", "program": "dft", "energy_above_hull_meV_per_atom": 0, "magnetic_order": "ferromagnetic", "kind_of_order_is_decided_in_this_method": false}, "notes_on_the_results": {"notes": ["Its heat of solution on In is −1.88 eV, counted from fcc Ir (space group Fm-3m), so dissolving it gives off heat. That is for the growth of the host that favours the solute most, with a chemical potential, counted from the element at 0 K, of −1.31 eV for In, in equilibrium with solid YBi from the Materials Project and solid Y₁₀In₃Bi₃ from Alexandria. The heat would be −0.80 eV on Bi, 1.34 eV on Y1 and 1.52 eV on Y2, in the growth that favours each. So those differences needn't be site preferences. The Ir prefers the site of In to that of Bi by 1.17 eV where the host is grown poorest in In, the site of In to that of Bi by 0.99 eV where it is poorest in Bi, and the site of In to that of Bi by 0.95 eV where it is poorest in Y. At saturation the heat on In is −0.12 eV, with chemical potentials, counted from the elements at 0 K, of −1.35 eV for Ir and −0.90 eV for In, in equilibrium with solid YBi from the Materials Project, solid Y₁₁Ir₄In₉ from Alexandria and solid Y₅IrBi₂ from Alexandria. That heat depends on how stable solid Y₁₁Ir₄In₉ and solid Y₅IrBi₂ really are, for which only a predicted structure was used. With little or no cost even then, it may dissolve far beyond the dilute limit, or form a compound that isn't listed.", "With the Ir on In, relaxing moves the nearest atoms: 1 In by 0.02 Å outwards; 8 Y by 0.21 Å inwards on average. The Ir ends 0.03 Å off the site, and as nearest neighbours has 8 Y at 2.88 to 3.07 Å and 1 In at 3.02 Å. By the cell's stress and the host's bulk modulus, each atom of Ir would shrink the crystal by 11.1 Å³, or 38% of a mean atom's volume. For the fixed cell's strain, 0.01 eV has been taken off its energy there. The Ir has next to no moment. It changes the crystal's net moment by −3.80 μB.", "On Bi the Ir would change the volume by −16.4 Å³, has a moment of 0.17 μB against the host's, and has 7 Y at 2.84 to 3.02 Å. On Y1 it would change the volume by −15.1 Å³, ends 0.83 Å off the site, has next to no moment, and has 3 In at 2.73 to 3.27 Å and 4 Y at 2.95 Å. On Y2 it would change the volume by −4.1 Å³, ends 1.32 Å off the site, has next to no moment, and has 3 In at 2.66 to 2.77 Å and 3 Y at 2.75 to 2.88 Å.", "No site between the atoms was calculated. Each cell was relaxed again after the Ir had been pushed 0.3 Å off its place, so that no symmetry could hold it. That lowered the cell's energy by 0.25 eV for the lone Ir on Y1, and the results above are for that form. A lower form may still have been missed. Zero-point motion and the entropy of vibrations are left out.", "The remaining notes are on the crystal's structure and ground state.", "The magnetic order is undecided, since a rougher run with opposed spins, which are slight within the atomic spheres, ended near or below parallel spins and wasn't followed up. DFT often gives a metal weak moments that the real one lacks, so this one's may not be real."]}, "run_times": {"this_property": ["Choice of a supercell: 2 s on 16 vCPUs (AMD EPYC).", "r²SCAN+rVV10 single point, 16 runs (spin-polarised): from 68 s (54 atoms, 12 k-points) to 18 min (54 atoms, 96 k-points) on 16 vCPUs, summing to 95 min.", "r²SCAN+rVV10 single point, 2 runs (54 atoms, 96 k-points, spin-polarised): 14 to 15 min each on 32 vCPUs (Intel Xeon).", "r²SCAN+rVV10 relaxation in a fixed cell, 16 runs (54 atoms, 12 k-points, spin-polarised): from 49 s (5 steps) to 19 min (14 steps) on 16 vCPUs, summing to 92 min.", "Together these used 65 vCPU-hours.", "Its runs, timed or not, include those on the perfect crystal, but not any shared ones behind its elements' energies and its competing phases."]}}